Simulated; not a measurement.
{"formula": "HfCoSb", "space_group": "F-43m", "property": "the elastic constants, and the bulk, shear and Young's moduli, in HSE06+D3", "method": {"name": "small strains in HSE06, starting from the crystal as relaxed in HSE06+D3", "program": "dft", "run_in": "HSE06+D3", "as_run": ["The DFT code strained the relaxed crystal in HSE06+D3. Its stresses are corrected for a coarse k-mesh by runs of r²SCAN+rVV10."], "in_general": "The crystal is relaxed in HSE06, with D3 dispersion if its ground state is in HSE06+D3 or has layers, chains or molecules, and strained slightly along each independent direction, in its magnetic order. Each cell's atoms are relaxed on a coarse k-mesh, and r²SCAN's change of stress on a fine one corrects for that, except in magnetic, correlated or nearly gapless insulators. The moduli are Hill's means at 0 K. The DFT code relaxes the crystal and each strained cell's atoms, and gives the stresses. Our own scripts combine them and fit the constants."}, "notes": ["The DFT code strained the relaxed crystal in HSE06+D3. Its stresses are corrected for a coarse k-mesh by runs of r²SCAN+rVV10."], "structure": {"cell": {"a": 5.926}, "sites": [["Hf", "4a", 0, 0, 0], ["Co", "4c", 0.25, 0.25, 0.25], ["Sb", "4b", 0.5, 0.5, 0.5]], "relaxed_in": "HSE06+D3", "starting_structure": "a calculated one from the Open Quantum Materials Database"}, "values": {"bulk_modulus_in_HSE06+D3_in_GPa": 174, "shear_modulus_in_HSE06+D3_in_GPa": 106, "Young's_modulus_in_HSE06+D3_in_GPa": 264}, "notes_on_the_results": {"notes": ["Elastic constants in GPa (atoms relaxed under strains of about 1%): C₁₁ = 346, C₁₂ = 88.7, C₄₄ = 92.8.", "A polycrystal, by Hill's mean: bulk modulus 174 GPa, shear modulus 106 GPa, Young's modulus 264 GPa, Poisson's ratio 0.25.", "Held at HSE06+D3's lattice and not its own, and with its atoms relaxed, r²SCAN+rVV10 gives a bulk modulus of 188 GPa and a shear modulus of 105 GPa."]}, "run_times": {"this_calculation": ["r²SCAN+rVV10 relaxation in a fixed cell for the elastic constants, 3 runs (3 atoms, 7×7×7 k-mesh): from 4 s (1 step) to 10 s (4 steps) on 4 vCPUs (AMD EPYC), summing to 24 s.", "HSE06+D3 relaxation in a fixed cell for the elastic constants, 2 runs (3 atoms, 5×5×5 k-mesh, 2 steps): 9 to 11 s each on 16 vCPUs.", "r²SCAN+rVV10 single point for the elastic constants, 4 runs (3 atoms): from 4 s (5×5×5 k-mesh) to 6 s (7×7×7 k-mesh) on 4 vCPUs (AMD EPYC), summing to 20 s.", "Together these used 8.3 vCPU-minutes."]}}